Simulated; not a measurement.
{"formula": "C16H16Cl2N4O6", "space_group": "P-1", "property": "electric field gradients and quadrupole couplings", "method": {"name": "r²SCAN+rVV10", "program": "dft", "known_error": "In our tests on 74 crystals, 83 quadrupole couplings of various elements lay typically 10% from the measured ones, and within 25% four times in five, though small ones can be far off."}, "notes": ["The gradients are for atoms at rest. Vzz is the tensor's principal value of largest size. A coupling is the size of eQVzz/h, for the isotope's tabulated quadrupole moment Q (Stone, IAEA, INDC(NDS)-0833, 2021). A site's number counts its element's sites in the structure's order.", "Our tests had no ²H, and no ¹⁴N in a molecule. Where water or a CH₃, NH₃ or NH₄ group turns, a measured coupling is an average, and can be far smaller.", "The remaining notes are on the crystal's structure and ground state.", "In a crystal of molecules, the gap in r²SCAN+rVV10 was typically 35 to 45% narrower than by G₀W₀ in our tests."], "caution": "Some of these results are doubtful; see the notes after them.", "values": {"sites": {"C1": {"Vzz_1e21_V_per_m2": 2.32, "asymmetry": 0.37}, "C2": {"Vzz_1e21_V_per_m2": -2.62, "asymmetry": 0.63}, "C3": {"Vzz_1e21_V_per_m2": 2.45, "asymmetry": 0.37}, "C4": {"Vzz_1e21_V_per_m2": 3.27, "asymmetry": 0.32}, "C5": {"Vzz_1e21_V_per_m2": 4.4, "asymmetry": 0.09}, "C6": {"Vzz_1e21_V_per_m2": -3.53, "asymmetry": 0.82}, "C7": {"Vzz_1e21_V_per_m2": 3.33, "asymmetry": 0.19}, "C8": {"Vzz_1e21_V_per_m2": 3.46, "asymmetry": 0.67}, "H1": {"Vzz_1e21_V_per_m2": 3.54, "asymmetry": 0.13, "isotope": "2H", "quadrupole_coupling_size_MHz": 0.245, "highest_NQR_line_MHz": 0.192}, "H2": {"Vzz_1e21_V_per_m2": 2.77, "asymmetry": 0.05, "isotope": "2H", "quadrupole_coupling_size_MHz": 0.191, "highest_NQR_line_MHz": 0.146}, "H3": {"Vzz_1e21_V_per_m2": 3.58, "asymmetry": 0.14, "isotope": "2H", "quadrupole_coupling_size_MHz": 0.247, "highest_NQR_line_MHz": 0.194}, "H4": {"Vzz_1e21_V_per_m2": 2.27, "asymmetry": 0.19, "isotope": "2H", "quadrupole_coupling_size_MHz": 0.157, "highest_NQR_line_MHz": 0.125}, "H5": {"Vzz_1e21_V_per_m2": 2.76, "asymmetry": 0.03, "isotope": "2H", "quadrupole_coupling_size_MHz": 0.191, "highest_NQR_line_MHz": 0.144}, "H6": {"Vzz_1e21_V_per_m2": 2.61, "asymmetry": 0.08, "isotope": "2H", "quadrupole_coupling_size_MHz": 0.181, "highest_NQR_line_MHz": 0.139}, "H7": {"Vzz_1e21_V_per_m2": 2.93, "asymmetry": 0.05, "isotope": "2H", "quadrupole_coupling_size_MHz": 0.202, "highest_NQR_line_MHz": 0.154}, "H8": {"Vzz_1e21_V_per_m2": 2.07, "asymmetry": 0.18, "isotope": "2H", "quadrupole_coupling_size_MHz": 0.143, "highest_NQR_line_MHz": 0.114}, "O1": {"Vzz_1e21_V_per_m2": -14.6, "asymmetry": 0.69, "isotope": "17O", "quadrupole_coupling_size_MHz": 9.03, "highest_NQR_line_MHz": 2.51}, "O2": {"Vzz_1e21_V_per_m2": 12.4, "asymmetry": 0.11, "isotope": "17O", "quadrupole_coupling_size_MHz": 7.68, "highest_NQR_line_MHz": 2.3}, "O3": {"Vzz_1e21_V_per_m2": -14.7, "asymmetry": 0.07, "isotope": "17O", "quadrupole_coupling_size_MHz": 9.12, "highest_NQR_line_MHz": 2.73}, "N1": {"Vzz_1e21_V_per_m2": -10.9, "asymmetry": 0.42, "isotope": "14N", "quadrupole_coupling_size_MHz": 5.37, "highest_NQR_line_MHz": 4.59}, "N2": {"Vzz_1e21_V_per_m2": 2.3, "asymmetry": 0.22, "isotope": "14N", "quadrupole_coupling_size_MHz": 1.14, "highest_NQR_line_MHz": 0.913}, "Cl": {"Vzz_1e21_V_per_m2": 3.88, "asymmetry": 0.66, "Vzz_axis": "at 18° to the line to its nearest atom, an H", "isotope": "35Cl", "quadrupole_coupling_size_MHz": 7.67, "highest_NQR_line_MHz": 4.1}}}, "structure": {"cell": {"a": 6.676, "b": 8.557, "c": 8.869, "alpha": 64.2, "beta": 84.25, "gamma": 89.13}, "sites": [["C", "2i", 0.0906, 0.0908, 0.3438], ["C", "2i", 0.1797, 0.1957, 0.1689], ["C", "2i", 0.1787, 0.9443, 0.4628], ["C", "2i", 0.1972, 0.3748, 0.0985], ["C", "2i", 0.2836, 0.4649, 0.933], ["C", "2i", 0.3212, 0.196, 0.9146], ["C", "2i", 0.3485, 0.3743, 0.8411], ["C", "2i", 0.3876, 0.8911, 0.4289], ["H", "2i", 0.1095, 0.3244, 0.5917], ["H", "2i", 0.1457, 0.4422, 0.1732], ["H", "2i", 0.1918, 0.4786, 0.4197], ["H", "2i", 0.215, -0.0214, 0.1252], ["H", "2i", 0.2978, 0.6056, 0.8752], ["H", "2i", 0.3598, 0.1161, 0.8494], ["H", "2i", 0.4139, 0.4401, 0.7122], ["H", "2i", 0.4269, 0.2931, 0.4917], ["O", "2i", 0.2113, 0.3566, 0.4947], ["O", "2i", 0.4265, 0.7321, 0.532], ["O", "2i", 0.4922, 0.007, 0.6823], ["N", "2i", 0.086, 0.8555, 0.6164], ["N", "2i", 0.2393, 0.1133, 0.0737], ["Cl", "2i", 0.1411, 0.7274, 0.2179]], "relaxed_in": "r²SCAN+rVV10", "starting_structure": "a measured one from the Crystallography Open Database"}, "ground_state": {"method": "r²SCAN+rVV10", "program": "dft", "energy_above_hull_meV_per_atom": 218, "magnetic_order": "none"}, "notes_on_the_results": {"notes": ["By Löwdin's projections, Cl's p orbital along the axis of Vzz holds 1.82 electrons, and the two across it 1.92 each on average. These counts move charge from anions to cations, so they compare only between sites with like neighbours, and to about 0.03 electron. In our tests an imbalance of under 0.2 electron followed the gradient poorly.", "Where the asymmetry is near 1, Vzz's sign and axis say little.", "The remaining notes are on the crystal's structure and ground state.", "Its volume ends 5% smaller than in the measured structure from which it began. The calculation leaves out thermal and zero-point expansion."]}, "run_times": {"this_property": ["r²SCAN+rVV10 single point with electric field gradients (44 atoms, 96 k-points): 26 s on 16 vCPUs (Intel Xeon).", "r²SCAN+rVV10 single point (44 atoms, 96 k-points): 40 s on 16 vCPUs (Intel Xeon).", "Together these used 18 vCPU-minutes."]}}